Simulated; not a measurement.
{"material": "amorphous Ta₀.₉Al₀.₁O₂.₄ on GaN", "family": "amorphous insulators on GaN and silicon carbide", "design": {"channel": "GaN", "host": "Ta", "guest": "Al", "share": 0.1, "nitrogen": 0}, "what": "one periodic stack of amorphous Ta₀.₉Al₀.₁O₂.₄ and GaN(0001), with two interfaces", "formula": "Al3Ga120Ta27H18N120O81", "method": "Quenched from the melt with the learned potential PET-MAD, and partly relaxed in r²SCAN with the channel's inner planes held. The barriers use this stack's line-up, HSE06 edges for the channel, and dielectric-dependent PBE0 edges for the vibrating glass. The channel is two mirrored halves, whose backs are capped with hydrogen and face each other across a gap.", "check_against_measurements": {"summary": "Barriers for holes were compared with 18 photoemission values from three groups, mostly of simple oxides on GaN. A change of insulator within one group's values was 0.63 eV off, against 1.03 eV for predicting no change, but among the metal oxides alone it was hardly better than predicting no change. Barriers for electrons failed the same check (1.6 eV off, no better than no change), and oxynitrides, the interface's own dipole and the other properties are unchecked.", "properties": {"barrier for holes": {"bar": "missed, with an error in a change of 0.63 eV, where 0.5 was allowed and predicting no change gives 1.03", "least_change_taken_as_resolved": "0.65 eV"}}, "failed": {"barrier for electrons": "an error in a change of 1.63 eV, against a bar of 0.50 and 1.60 for predicting no change"}}, "known_limit": "Against 12 measured cases on GaN and SiC, ten of this method's conduction edges were within about 0.8 eV, as often high as low. MgO's was about 3 eV too low, and that of an oxide of Al and Ti 1.5 eV too high. So a change in the barrier for electrons between insulators was no better than predicting none.", "caveats": ["By our own rule, a cell is partly crystallised if its cations' strongest Bragg peak is over half a perfect crystal's. Glassy ones have 0.15 to 0.4 of it, and some lie between.", "The hybrid's gaps of these glasses can miss those of real films by about 2 eV either way. Silica's is 9.9 eV against a measured 8.9 (Afanas'ev and Stesmans, 2000), and MgO's barriers on GaN are 2.3 eV for holes and 0.1 for electrons, against a measured 1.2 and 2.8 (Supardan and colleagues, 2019)."], "against_photoemission": "This very pair wasn't compared. In the check's Ta₂O₅ on GaN, the insulator's conduction edge over the channel's valence edge is 0.78 eV above one group's measured value, and the barrier for holes is 0.44 eV above one group's measured value. This design may miss by another amount.", "quench_ps": 13.8, "partly_crystallised": false, "strongest_bragg_peak_of_the_cations": 0.26, "barriers_ev": {"electrons": 1.49, "holes": 1.104}, "r2scan_gap_at_one_k_point_ev": 2.342, "largest_force_left_ev_angstrom": 0.245, "structure_from_learned_potential": {"lattice_angstrom": [[9.567, 5.524, 0.0], [-9.567, 5.524, 0.0], [0.0, 0.0, 46.727]], "sites_fractional": [["Ga", 0.9994, 0.5057, 0.6013], ["Ga", 0.1659, 0.8345, 0.6001], ["Ga", 0.998, 0.0028, 0.5997], ["Ga", 0.1663, 0.3353, 0.5995], ["Ga", 0.3296, 0.6665, 0.6005], ["Ga", 0.3288, 0.1662, 0.6002], ["Ga", 0.4981, 0.504, 0.6001], ["Ga", 0.6672, 0.8346, 0.5996], ["Ga", 0.499, 0.0026, 0.5992], ["Ga", 0.6657, 0.3302, 0.6032], ["Ga", 0.8277, 0.6645, 0.6002], ["Ga", 0.8339, 0.1678, 0.5985], ["N", 0.1656, 0.6691, 0.5861], ["N", 0.3313, 0.0017, 0.5861], ["N", 0.1651, 0.168, 0.5859], ["N", 0.3315, 0.5018, 0.5861], ["N", 0.4982, 0.8337, 0.5876], ["N", 0.499, 0.3344, 0.5888], ["N", 0.6641, 0.6675, 0.5856], ["N", 0.8321, 0.0004, 0.5855], ["N", 0.6659, 0.1668, 0.5861], ["N", 0.8297, 0.4983, 0.5875], ["N", 0.9973, 0.8334, 0.5879], ["N", 0.0006, 0.3387, 0.5872], ["Ga", 0.1665, 0.6667, 0.5449], ["Ga", 0.3328, 0.0002, 0.5447], ["Ga", 0.1666, 0.1669, 0.5446], ["Ga", 0.3334, 0.5005, 0.5447], ["Ga", 0.4997, 0.8331, 0.5452], ["Ga", 0.5005, 0.3335, 0.5459], ["Ga", 0.6664, 0.6668, 0.5445], ["Ga", 0.8331, 0.9998, 0.5443], ["Ga", 0.6665, 0.1672, 0.5448], ["Ga", 0.8326, 0.4992, 0.5456], ["Ga", 0.9997, 0.8332, 0.5453], ["Ga", 0.0005, 0.3347, 0.5451], ["N", 0.0, 0.5, 0.5312], ["N", 0.1667, 0.8333, 0.5312], ["N", 0.0, 0.0, 0.5312], ["N", 0.1667, 0.3333, 0.5312], ["N", 0.3333, 0.6667, 0.5312], ["N", 0.3333, 0.1667, 0.5312], ["N", 0.5, 0.5, 0.5312], ["N", 0.6667, 0.8333, 0.5312], ["N", 0.5, 0.0, 0.5312], ["N", 0.6667, 0.3333, 0.5312], ["N", 0.8333, 0.6667, 0.5312], ["N", 0.8333, 0.1667, 0.5312], ["Ga", 0.0, 0.5, 0.4893], ["Ga", 0.1667, 0.8333, 0.4893], ["Ga", 0.0, 0.0, 0.4893], ["Ga", 0.1667, 0.3333, 0.4893], ["Ga", 0.3333, 0.6667, 0.4893], ["Ga", 0.3333, 0.1667, 0.4893], ["Ga", 0.5, 0.5, 0.4893], ["Ga", 0.6667, 0.8333, 0.4893], ["Ga", 0.5, 0.0, 0.4893], ["Ga", 0.6667, 0.3333, 0.4893], ["Ga", 0.8333, 0.6667, 0.4893], ["Ga", 0.8333, 0.1667, 0.4893], ["N", 0.1667, 0.6667, 0.4756], ["N", 0.3333, 1.0, 0.4756], ["N", 0.1667, 0.1667, 0.4756], ["N", 0.3333, 0.5, 0.4756], ["N", 0.5, 0.8333, 0.4756], ["N", 0.5, 0.3333, 0.4756], ["N", 0.6667, 0.6667, 0.4756], ["N", 0.8333, 1.0, 0.4756], ["N", 0.6667, 0.1667, 0.4756], ["N", 0.8333, 0.5, 0.4756], ["N", 0.0, 0.8333, 0.4756], ["N", 1.0, 0.3333, 0.4756], ["Ga", 0.1667, 0.6667, 0.4337], ["Ga", 0.3333, 1.0, 0.4337], ["Ga", 0.1667, 0.1667, 0.4337], ["Ga", 0.3333, 0.5, 0.4337], ["Ga", 0.5, 0.8333, 0.4337], ["Ga", 0.5, 0.3333, 0.4337], ["Ga", 0.6667, 0.6667, 0.4337], ["Ga", 0.8333, 1.0, 0.4337], ["Ga", 0.6667, 0.1667, 0.4337], ["Ga", 0.8333, 0.5, 0.4337], ["Ga", 0.0, 0.8333, 0.4337], ["Ga", 1.0, 0.3333, 0.4337], ["N", 0.0, 0.5, 0.42], ["N", 0.1667, 0.8333, 0.42], ["N", 0.0, 0.0, 0.42], ["N", 0.1667, 0.3333, 0.42], ["N", 0.3333, 0.6667, 0.42], ["N", 0.3333, 0.1667, 0.42], ["N", 0.5, 0.5, 0.42], ["N", 0.6667, 0.8333, 0.42], ["N", 0.5, 0.0, 0.42], ["N", 0.6667, 0.3333, 0.42], ["N", 0.8333, 0.6667, 0.42], ["N", 0.8333, 0.1667, 0.42], ["Ga", 0.0, 0.5, 0.3781], ["Ga", 0.1667, 0.8333, 0.3781], ["Ga", 0.0, 0.0, 0.3781], ["Ga", 0.1667, 0.3333, 0.3781], ["Ga", 0.3333, 0.6667, 0.3781], ["Ga", 0.3333, 0.1667, 0.3781], ["Ga", 0.5, 0.5, 0.3781], ["Ga", 0.6667, 0.8333, 0.3781], ["Ga", 0.5, 0.0, 0.3781], ["Ga", 0.6667, 0.3333, 0.3781], ["Ga", 0.8333, 0.6667, 0.3781], ["Ga", 0.8333, 0.1667, 0.3781], ["N", 0.1667, 0.6667, 0.3644], ["N", 0.3333, 1.0, 0.3644], ["N", 0.1667, 0.1667, 0.3644], ["N", 0.3333, 0.5, 0.3644], ["N", 0.5, 0.8333, 0.3644], ["N", 0.5, 0.3333, 0.3644], ["N", 0.6667, 0.6667, 0.3644], ["N", 0.8333, 1.0, 0.3644], ["N", 0.6667, 0.1667, 0.3644], ["N", 0.8333, 0.5, 0.3644], ["N", 0.0, 0.8333, 0.3644], ["N", 1.0, 0.3333, 0.3644], ["H", 0.3333, 1.0, 0.3426], ["H", 0.1667, 0.1667, 0.3426], ["H", 0.3333, 0.5, 0.3426], ["H", 0.5, 0.8333, 0.3426], ["H", 0.6667, 0.6667, 0.3426], ["H", 0.6667, 0.1667, 0.3426], ["H", 0.8333, 0.5, 0.3426], ["H", 0.0, 0.8333, 0.3426], ["H", 1.0, 0.3333, 0.3426], ["Ga", 0.0078, 0.5071, 0.0037], ["Ga", 0.1689, 0.8374, 0.002], ["Ga", 0.0022, 0.0025, 0.0004], ["Ga", 0.1706, 0.3348, 0.9996], ["Ga", 0.3362, 0.6732, 0.9999], ["Ga", 0.3348, 0.1689, 0.0007], ["Ga", 0.5028, 0.5037, 0.9995], ["Ga", 0.668, 0.8354, 0.9997], ["Ga", 0.5025, 0.0045, 0.9978], ["Ga", 0.6683, 0.3396, 0.0013], ["Ga", 0.8387, 0.671, 0.001], ["Ga", 0.8347, 0.1787, 0.9978], ["N", 0.1738, 0.6741, 0.0151], ["N", 0.3394, 0.0046, 0.014], ["N", 0.1683, 0.1693, 0.0143], ["N", 0.3358, 0.5044, 0.0129], ["N", 0.5034, 0.8399, 0.0133], ["N", 0.4992, 0.3371, 0.014], ["N", 0.6699, 0.6685, 0.0136], ["N", 0.8342, 0.0077, 0.0113], ["N", 0.6668, 0.1709, 0.0131], ["N", 0.8378, 0.5042, 0.0145], ["N", 0.0012, 0.8366, 0.0151], ["N", 0.0045, 0.3356, 0.0137], ["Ga", 0.1686, 0.6682, 0.0563], ["Ga", 0.3351, 0.001, 0.0555], ["Ga", 0.1672, 0.1671, 0.0556], ["Ga", 0.3336, 0.5005, 0.055], ["Ga", 0.5004, 0.8348, 0.055], ["Ga", 0.4994, 0.3338, 0.0556], ["Ga", 0.6669, 0.6667, 0.0554], ["Ga", 0.8336, 0.0014, 0.0545], ["Ga", 0.6664, 0.1664, 0.055], ["Ga", 0.8336, 0.5007, 0.0561], ["Ga", 0.0002, 0.8338, 0.0561], ["Ga", 0.0005, 0.3323, 0.0555], ["N", 0.0, 0.5, 0.0693], ["N", 0.1667, 0.8333, 0.0693], ["N", 0.0, 0.0, 0.0693], ["N", 0.1667, 0.3333, 0.0693], ["N", 0.3333, 0.6667, 0.0693], ["N", 0.3333, 0.1667, 0.0693], ["N", 0.5, 0.5, 0.0693], ["N", 0.6667, 0.8333, 0.0693], ["N", 0.5, 0.0, 0.0693], ["N", 0.6667, 0.3333, 0.0693], ["N", 0.8333, 0.6667, 0.0693], ["N", 0.8333, 0.1667, 0.0693], ["Ga", 0.0, 0.5, 0.1112], ["Ga", 0.1667, 0.8333, 0.1112], ["Ga", 0.0, 0.0, 0.1112], ["Ga", 0.1667, 0.3333, 0.1112], ["Ga", 0.3333, 0.6667, 0.1112], ["Ga", 0.3333, 0.1667, 0.1112], ["Ga", 0.5, 0.5, 0.1112], ["Ga", 0.6667, 0.8333, 0.1112], ["Ga", 0.5, 0.0, 0.1112], ["Ga", 0.6667, 0.3333, 0.1112], ["Ga", 0.8333, 0.6667, 0.1112], ["Ga", 0.8333, 0.1667, 0.1112], ["N", 0.1667, 0.6667, 0.1249], ["N", 0.3333, 1.0, 0.1249], ["N", 0.1667, 0.1667, 0.1249], ["N", 0.3333, 0.5, 0.1249], ["N", 0.5, 0.8333, 0.1249], ["N", 0.5, 0.3333, 0.1249], ["N", 0.6667, 0.6667, 0.1249], ["N", 0.8333, 1.0, 0.1249], ["N", 0.6667, 0.1667, 0.1249], ["N", 0.8333, 0.5, 0.1249], ["N", 0.0, 0.8333, 0.1249], ["N", 1.0, 0.3333, 0.1249], ["Ga", 0.1667, 0.6667, 0.1667], ["Ga", 0.3333, 1.0, 0.1667], ["Ga", 0.1667, 0.1667, 0.1667], ["Ga", 0.3333, 0.5, 0.1667], ["Ga", 0.5, 0.8333, 0.1667], ["Ga", 0.5, 0.3333, 0.1667], ["Ga", 0.6667, 0.6667, 0.1667], ["Ga", 0.8333, 1.0, 0.1667], ["Ga", 0.6667, 0.1667, 0.1667], ["Ga", 0.8333, 0.5, 0.1667], ["Ga", 0.0, 0.8333, 0.1667], ["Ga", 1.0, 0.3333, 0.1667], ["N", 0.0, 0.5, 0.1804], ["N", 0.1667, 0.8333, 0.1804], ["N", 0.0, 0.0, 0.1804], ["N", 0.1667, 0.3333, 0.1804], ["N", 0.3333, 0.6667, 0.1804], ["N", 0.3333, 0.1667, 0.1804], ["N", 0.5, 0.5, 0.1804], ["N", 0.6667, 0.8333, 0.1804], ["N", 0.5, 0.0, 0.1804], ["N", 0.6667, 0.3333, 0.1804], ["N", 0.8333, 0.6667, 0.1804], ["N", 0.8333, 0.1667, 0.1804], ["Ga", 0.0, 0.5, 0.2223], ["Ga", 0.1667, 0.8333, 0.2223], ["Ga", 0.0, 0.0, 0.2223], ["Ga", 0.1667, 0.3333, 0.2223], ["Ga", 0.3333, 0.6667, 0.2223], ["Ga", 0.3333, 0.1667, 0.2223], ["Ga", 0.5, 0.5, 0.2223], ["Ga", 0.6667, 0.8333, 0.2223], ["Ga", 0.5, 0.0, 0.2223], ["Ga", 0.6667, 0.3333, 0.2223], ["Ga", 0.8333, 0.6667, 0.2223], ["Ga", 0.8333, 0.1667, 0.2223], ["N", 0.1667, 0.6667, 0.236], ["N", 0.3333, 1.0, 0.236], ["N", 0.1667, 0.1667, 0.236], ["N", 0.3333, 0.5, 0.236], ["N", 0.5, 0.8333, 0.236], ["N", 0.5, 0.3333, 0.236], ["N", 0.6667, 0.6667, 0.236], ["N", 0.8333, 1.0, 0.236], ["N", 0.6667, 0.1667, 0.236], ["N", 0.8333, 0.5, 0.236], ["N", 0.0, 0.8333, 0.236], ["N", 1.0, 0.3333, 0.236], ["H", 0.3333, 1.0, 0.2579], ["H", 0.1667, 0.1667, 0.2579], ["H", 0.3333, 0.5, 0.2579], ["H", 0.5, 0.8333, 0.2579], ["H", 0.6667, 0.6667, 0.2579], ["H", 0.6667, 0.1667, 0.2579], ["H", 0.8333, 0.5, 0.2579], ["H", 0.0, 0.8333, 0.2579], ["H", 1.0, 0.3333, 0.2579], ["O", 0.6794, 0.0937, 0.8048], ["O", 0.4521, 0.9757, 0.8775], ["O", 0.4754, 0.147, 0.8337], ["O", 0.2426, 0.9202, 0.7352], ["Ta", 0.2133, 0.3191, 0.9213], ["O", 0.1743, 0.3221, 0.8776], ["Ta", 0.348, 0.007, 0.6634], ["Ta", 0.5044, 0.7682, 0.7967], ["O", 0.4836, 0.0169, 0.6387], ["O", 0.3095, 0.8492, 0.684], ["O", 0.7507, 0.7716, 0.8627], ["Ta", 0.8247, 0.0001, 0.6658], ["O", 0.3032, 0.6446, 0.6399], ["O", 0.8982, 0.0488, 0.7754], ["O", 0.8837, 0.5225, 0.9171], ["O", 0.4703, 0.1668, 0.6877], ["Ta", 0.0855, 0.8715, 0.7155], ["O", 0.0312, 0.0029, 0.962], ["O", 0.1928, 0.7936, 0.8457], ["Ta", 0.2399, 0.8742, 0.8828], ["O", 0.2101, 0.8078, 0.7875], ["Ta", 0.2135, 0.6909, 0.8149], ["O", 0.0331, 0.7021, 0.6942], ["O", 0.6761, 0.5618, 0.9127], ["O", 0.2104, 0.6925, 0.8951], ["O", 0.7412, 0.1897, 0.7537], ["Ta", 0.9326, 0.4067, 0.938], ["O", 0.7553, 0.3682, 0.8022], ["O", 0.2899, 0.1326, 0.64], ["O", 0.7863, 0.6535, 0.6385], ["Ta", 0.1789, 0.0041, 0.9422], ["O", 0.0405, 0.5315, 0.9648], ["O", 0.4452, 0.8627, 0.8209], ["O", 0.6977, 0.0518, 0.9089], ["Ta", 0.4506, 0.2979, 0.8253], ["O", 0.2699, 0.25, 0.8353], ["O", 0.8471, 0.5763, 0.847], ["O", 0.9976, 0.038, 0.6386], ["O", 0.2783, 0.5969, 0.8459], ["Al", 0.2837, 0.9709, 0.7714], ["O", 0.7011, 0.0485, 0.6806], ["O", 0.5228, 0.0211, 0.9577], ["O", 0.8643, 0.6918, 0.9616], ["O", 0.628, 0.346, 0.7381], ["O", 0.7765, 0.3174, 0.6903], ["Ta", 0.567, 0.3979, 0.9323], ["Ta", 0.5358, 0.0621, 0.9191], ["O", 0.4631, 0.0784, 0.7722], ["Ta", 0.5975, 0.0637, 0.8414], ["O", 0.6392, 0.7958, 0.9616], ["Ta", 0.9889, 0.961, 0.7907], ["Ta", 0.1589, 0.1758, 0.6652], ["O", 0.8334, 0.2457, 0.9605], ["O", 0.3253, 0.5261, 0.9112], ["O", 0.9755, 0.8739, 0.744], ["O", 0.0349, 0.5322, 0.8118], ["Ta", 0.6292, 0.2475, 0.7725], ["O", 0.5955, 0.6789, 0.8115], ["Ta", 0.7463, 0.9226, 0.89], ["Al", 0.7287, 0.2009, 0.6599], ["O", 0.0683, 0.828, 0.9101], ["Ta", 0.3314, 0.5166, 0.667], ["O", 0.3249, 0.6384, 0.7874], ["Ta", 0.1163, 0.129, 0.8631], ["Ta", 0.8763, 0.7007, 0.9232], ["O", 0.3314, 0.9965, 0.9175], ["Ta", 0.6282, 0.3384, 0.6986], ["O", 0.8264, 0.8373, 0.9149], ["O", 0.8328, 0.1583, 0.6377], ["O", 0.6703, 0.9531, 0.8551], ["O", 0.3303, 0.1593, 0.9609], ["O", 0.1768, 0.8619, 0.9637], ["O", 0.6105, 0.8807, 0.7671], ["O", 0.6682, 0.2985, 0.6412], ["O", 0.3557, 0.6842, 0.9602], ["O", 0.1948, 0.5463, 0.6864], ["O", 0.4952, 0.3243, 0.7876], ["Ta", 0.1913, 0.522, 0.8799], ["O", 0.6655, 0.3863, 0.9639], ["O", 0.5798, 0.4692, 0.8419], ["O", 0.9962, 0.1319, 0.6862], ["O", 0.193, 0.0119, 0.8678], ["O", 0.0194, 0.0424, 0.8273], ["O", 0.5002, 0.5088, 0.9583], ["O", 0.9298, 0.059, 0.8777], ["O", 0.0191, 0.5497, 0.64], ["Ta", 0.8721, 0.4297, 0.8364], ["O", 0.4937, 0.6421, 0.6855], ["O", 0.6517, 0.5112, 0.6869], ["O", 0.2924, 0.3393, 0.6853], ["O", 0.1839, 0.3249, 0.9601], ["O", 0.594, 0.25, 0.9146], ["O", 0.4938, 0.5414, 0.6389], ["O", 0.3924, 0.3341, 0.9149], ["O", 0.1688, 0.018, 0.6864], ["O", 0.7386, 0.2462, 0.8531], ["O", 0.871, 0.7737, 0.8049], ["Al", 0.745, 0.0558, 0.7727], ["O", 0.0585, 0.3803, 0.9164], ["O", 0.178, 0.0388, 0.7823], ["Ta", 0.1482, 0.6704, 0.6667], ["Ta", 0.7337, 0.66, 0.8337], ["O", 0.7978, 0.8338, 0.6856], ["O", 0.0074, 0.4455, 0.8646], ["O", 0.1923, 0.3356, 0.6389], ["O", 0.6923, 0.8426, 0.6391], ["Ta", 0.489, 0.6705, 0.9391], ["Ta", 0.6678, 0.6671, 0.6648], ["O", 0.1889, 0.8391, 0.6396], ["O", 0.1421, 0.1258, 0.9113], ["O", 0.5574, 0.78, 0.9061]]}, "structure_after_r2scan": {"lattice_angstrom": [[9.567, 5.524, 0.0], [-9.567, 5.524, 0.0], [0.0, 0.0, 46.727]], "sites_fractional": [["Ga", 0.9994, 0.5043, 0.6013], ["Ga", 0.1668, 0.8332, 0.5995], ["Ga", 0.9985, 0.0026, 0.5995], ["Ga", 0.1672, 0.3343, 0.5996], ["Ga", 0.33, 0.6653, 0.6007], ["Ga", 0.3289, 0.1654, 0.6001], ["Ga", 0.4987, 0.5033, 0.5999], ["Ga", 0.6679, 0.8335, 0.5998], ["Ga", 0.5009, 0.0029, 0.5999], ["Ga", 0.6651, 0.3315, 0.604], ["Ga", 0.8288, 0.6646, 0.5999], ["Ga", 0.8334, 0.166, 0.5987], ["N", 0.1662, 0.6674, 0.5861], ["N", 0.3336, 0.0013, 0.5864], ["N", 0.1657, 0.1676, 0.5858], ["N", 0.332, 0.5012, 0.5861], ["N", 0.4988, 0.8337, 0.588], ["N", 0.4989, 0.3337, 0.5886], ["N", 0.6645, 0.6672, 0.5855], ["N", 0.8322, 0.9993, 0.5854], ["N", 0.6664, 0.1681, 0.5865], ["N", 0.83, 0.4974, 0.5876], ["N", 0.9989, 0.8337, 0.5877], ["N", 0.0006, 0.3368, 0.5876], ["Ga", 0.1666, 0.6664, 0.5448], ["Ga", 0.3335, 0.0003, 0.5448], ["Ga", 0.1668, 0.167, 0.5445], ["Ga", 0.3334, 0.5004, 0.5447], ["Ga", 0.4998, 0.8333, 0.5454], ["Ga", 0.5006, 0.3336, 0.5459], ["Ga", 0.6663, 0.6668, 0.5445], ["Ga", 0.833, 0.9997, 0.5443], ["Ga", 0.6664, 0.1675, 0.545], ["Ga", 0.8324, 0.4989, 0.5456], ["Ga", 0.9997, 0.8333, 0.5452], ["Ga", 0.0004, 0.3345, 0.5452], ["N", 0.0, 0.5, 0.5312], ["N", 0.1667, 0.8333, 0.5312], ["N", 0.0, 0.0, 0.5312], ["N", 0.1667, 0.3333, 0.5312], ["N", 0.3333, 0.6667, 0.5312], ["N", 0.3333, 0.1667, 0.5312], ["N", 0.5, 0.5, 0.5312], ["N", 0.6667, 0.8333, 0.5312], ["N", 0.5, 0.0, 0.5312], ["N", 0.6667, 0.3333, 0.5312], ["N", 0.8333, 0.6667, 0.5312], ["N", 0.8333, 0.1667, 0.5312], ["Ga", 0.0, 0.5, 0.4893], ["Ga", 0.1667, 0.8333, 0.4893], ["Ga", 0.0, 0.0, 0.4893], ["Ga", 0.1667, 0.3333, 0.4893], ["Ga", 0.3333, 0.6667, 0.4893], ["Ga", 0.3333, 0.1667, 0.4893], ["Ga", 0.5, 0.5, 0.4893], ["Ga", 0.6667, 0.8333, 0.4893], ["Ga", 0.5, 0.0, 0.4893], ["Ga", 0.6667, 0.3333, 0.4893], ["Ga", 0.8333, 0.6667, 0.4893], ["Ga", 0.8333, 0.1667, 0.4893], ["N", 0.1667, 0.6667, 0.4756], ["N", 0.3333, 1.0, 0.4756], ["N", 0.1667, 0.1667, 0.4756], ["N", 0.3333, 0.5, 0.4756], ["N", 0.5, 0.8333, 0.4756], ["N", 0.5, 0.3333, 0.4756], ["N", 0.6667, 0.6667, 0.4756], ["N", 0.8333, 1.0, 0.4756], ["N", 0.6667, 0.1667, 0.4756], ["N", 0.8333, 0.5, 0.4756], ["N", 0.0, 0.8333, 0.4756], ["N", 1.0, 0.3333, 0.4756], ["Ga", 0.1667, 0.6667, 0.4337], ["Ga", 0.3333, 1.0, 0.4337], ["Ga", 0.1667, 0.1667, 0.4337], ["Ga", 0.3333, 0.5, 0.4337], ["Ga", 0.5, 0.8333, 0.4337], ["Ga", 0.5, 0.3333, 0.4337], ["Ga", 0.6667, 0.6667, 0.4337], ["Ga", 0.8333, 1.0, 0.4337], ["Ga", 0.6667, 0.1667, 0.4337], ["Ga", 0.8333, 0.5, 0.4337], ["Ga", 0.0, 0.8333, 0.4337], ["Ga", 1.0, 0.3333, 0.4337], ["N", 0.0, 0.5, 0.42], ["N", 0.1667, 0.8333, 0.42], ["N", 0.0, 0.0, 0.42], ["N", 0.1667, 0.3333, 0.42], ["N", 0.3333, 0.6667, 0.42], ["N", 0.3333, 0.1667, 0.42], ["N", 0.5, 0.5, 0.42], ["N", 0.6667, 0.8333, 0.42], ["N", 0.5, 0.0, 0.42], ["N", 0.6667, 0.3333, 0.42], ["N", 0.8333, 0.6667, 0.42], ["N", 0.8333, 0.1667, 0.42], ["Ga", 0.0, 0.5, 0.3781], ["Ga", 0.1667, 0.8333, 0.3781], ["Ga", 0.0, 0.0, 0.3781], ["Ga", 0.1667, 0.3333, 0.3781], ["Ga", 0.3333, 0.6667, 0.3781], ["Ga", 0.3333, 0.1667, 0.3781], ["Ga", 0.5, 0.5, 0.3781], ["Ga", 0.6667, 0.8333, 0.3781], ["Ga", 0.5, 0.0, 0.3781], ["Ga", 0.6667, 0.3333, 0.3781], ["Ga", 0.8333, 0.6667, 0.3781], ["Ga", 0.8333, 0.1667, 0.3781], ["N", 0.1667, 0.6667, 0.3644], ["N", 0.3333, 1.0, 0.3644], ["N", 0.1667, 0.1667, 0.3644], ["N", 0.3333, 0.5, 0.3644], ["N", 0.5, 0.8333, 0.3644], ["N", 0.5, 0.3333, 0.3644], ["N", 0.6667, 0.6667, 0.3644], ["N", 0.8333, 1.0, 0.3644], ["N", 0.6667, 0.1667, 0.3644], ["N", 0.8333, 0.5, 0.3644], ["N", 0.0, 0.8333, 0.3644], ["N", 1.0, 0.3333, 0.3644], ["H", 0.3333, 1.0, 0.3426], ["H", 0.1667, 0.1667, 0.3426], ["H", 0.3333, 0.5, 0.3426], ["H", 0.5, 0.8333, 0.3426], ["H", 0.6667, 0.6667, 0.3426], ["H", 0.6667, 0.1667, 0.3426], ["H", 0.8333, 0.5, 0.3426], ["H", 0.0, 0.8333, 0.3426], ["H", 1.0, 0.3333, 0.3426], ["Ga", 0.0057, 0.5017, 0.0031], ["Ga", 0.1673, 0.8328, 0.0023], ["Ga", 0.0013, 0.9981, 0.0002], ["Ga", 0.1689, 0.3305, 0.9992], ["Ga", 0.3344, 0.6683, 0.9995], ["Ga", 0.3324, 0.1633, 0.0003], ["Ga", 0.5013, 0.4982, 0.9997], ["Ga", 0.6646, 0.8292, 0.9993], ["Ga", 0.501, 0.0003, 0.9981], ["Ga", 0.6667, 0.3343, 0.0015], ["Ga", 0.8375, 0.6668, 0.001], ["Ga", 0.8327, 0.1723, 0.9984], ["N", 0.1716, 0.6685, 0.0148], ["N", 0.3378, 0.0005, 0.0141], ["N", 0.1672, 0.1653, 0.0141], ["N", 0.3347, 0.5, 0.0128], ["N", 0.5012, 0.8352, 0.0132], ["N", 0.4974, 0.3319, 0.0139], ["N", 0.6686, 0.6639, 0.0136], ["N", 0.8322, 0.0015, 0.0112], ["N", 0.6654, 0.1664, 0.0134], ["N", 0.8364, 0.4998, 0.0144], ["N", 0.9997, 0.8324, 0.0151], ["N", 0.0032, 0.3312, 0.0138], ["Ga", 0.1682, 0.6674, 0.0561], ["Ga", 0.335, 0.0007, 0.0555], ["Ga", 0.167, 0.1667, 0.0554], ["Ga", 0.3333, 0.4999, 0.0549], ["Ga", 0.5, 0.8341, 0.0549], ["Ga", 0.499, 0.3332, 0.0555], ["Ga", 0.6668, 0.6662, 0.0553], ["Ga", 0.8331, 0.0005, 0.0544], ["Ga", 0.666, 0.1659, 0.0552], ["Ga", 0.8335, 0.5003, 0.056], ["Ga", 0.9998, 0.8334, 0.0561], ["Ga", 0.0005, 0.3321, 0.0554], ["N", 0.0, 0.5, 0.0693], ["N", 0.1667, 0.8333, 0.0693], ["N", 0.0, 0.0, 0.0693], ["N", 0.1667, 0.3333, 0.0693], ["N", 0.3333, 0.6667, 0.0693], ["N", 0.3333, 0.1667, 0.0693], ["N", 0.5, 0.5, 0.0693], ["N", 0.6667, 0.8333, 0.0693], ["N", 0.5, 0.0, 0.0693], ["N", 0.6667, 0.3333, 0.0693], ["N", 0.8333, 0.6667, 0.0693], ["N", 0.8333, 0.1667, 0.0693], ["Ga", 0.0, 0.5, 0.1112], ["Ga", 0.1667, 0.8333, 0.1112], ["Ga", 0.0, 0.0, 0.1112], ["Ga", 0.1667, 0.3333, 0.1112], ["Ga", 0.3333, 0.6667, 0.1112], ["Ga", 0.3333, 0.1667, 0.1112], ["Ga", 0.5, 0.5, 0.1112], ["Ga", 0.6667, 0.8333, 0.1112], ["Ga", 0.5, 0.0, 0.1112], ["Ga", 0.6667, 0.3333, 0.1112], ["Ga", 0.8333, 0.6667, 0.1112], ["Ga", 0.8333, 0.1667, 0.1112], ["N", 0.1667, 0.6667, 0.1249], ["N", 0.3333, 1.0, 0.1249], ["N", 0.1667, 0.1667, 0.1249], ["N", 0.3333, 0.5, 0.1249], ["N", 0.5, 0.8333, 0.1249], ["N", 0.5, 0.3333, 0.1249], ["N", 0.6667, 0.6667, 0.1249], ["N", 0.8333, 1.0, 0.1249], ["N", 0.6667, 0.1667, 0.1249], ["N", 0.8333, 0.5, 0.1249], ["N", 0.0, 0.8333, 0.1249], ["N", 1.0, 0.3333, 0.1249], ["Ga", 0.1667, 0.6667, 0.1667], ["Ga", 0.3333, 1.0, 0.1667], ["Ga", 0.1667, 0.1667, 0.1667], ["Ga", 0.3333, 0.5, 0.1667], ["Ga", 0.5, 0.8333, 0.1667], ["Ga", 0.5, 0.3333, 0.1667], ["Ga", 0.6667, 0.6667, 0.1667], ["Ga", 0.8333, 1.0, 0.1667], ["Ga", 0.6667, 0.1667, 0.1667], ["Ga", 0.8333, 0.5, 0.1667], ["Ga", 0.0, 0.8333, 0.1667], ["Ga", 1.0, 0.3333, 0.1667], ["N", 0.0, 0.5, 0.1804], ["N", 0.1667, 0.8333, 0.1804], ["N", 0.0, 0.0, 0.1804], ["N", 0.1667, 0.3333, 0.1804], ["N", 0.3333, 0.6667, 0.1804], ["N", 0.3333, 0.1667, 0.1804], ["N", 0.5, 0.5, 0.1804], ["N", 0.6667, 0.8333, 0.1804], ["N", 0.5, 0.0, 0.1804], ["N", 0.6667, 0.3333, 0.1804], ["N", 0.8333, 0.6667, 0.1804], ["N", 0.8333, 0.1667, 0.1804], ["Ga", 0.0, 0.5, 0.2223], ["Ga", 0.1667, 0.8333, 0.2223], ["Ga", 0.0, 0.0, 0.2223], ["Ga", 0.1667, 0.3333, 0.2223], ["Ga", 0.3333, 0.6667, 0.2223], ["Ga", 0.3333, 0.1667, 0.2223], ["Ga", 0.5, 0.5, 0.2223], ["Ga", 0.6667, 0.8333, 0.2223], ["Ga", 0.5, 0.0, 0.2223], ["Ga", 0.6667, 0.3333, 0.2223], ["Ga", 0.8333, 0.6667, 0.2223], ["Ga", 0.8333, 0.1667, 0.2223], ["N", 0.1667, 0.6667, 0.236], ["N", 0.3333, 1.0, 0.236], ["N", 0.1667, 0.1667, 0.236], ["N", 0.3333, 0.5, 0.236], ["N", 0.5, 0.8333, 0.236], ["N", 0.5, 0.3333, 0.236], ["N", 0.6667, 0.6667, 0.236], ["N", 0.8333, 1.0, 0.236], ["N", 0.6667, 0.1667, 0.236], ["N", 0.8333, 0.5, 0.236], ["N", 0.0, 0.8333, 0.236], ["N", 1.0, 0.3333, 0.236], ["H", 0.3333, 1.0, 0.2579], ["H", 0.1667, 0.1667, 0.2579], ["H", 0.3333, 0.5, 0.2579], ["H", 0.5, 0.8333, 0.2579], ["H", 0.6667, 0.6667, 0.2579], ["H", 0.6667, 0.1667, 0.2579], ["H", 0.8333, 0.5, 0.2579], ["H", 0.0, 0.8333, 0.2579], ["H", 1.0, 0.3333, 0.2579], ["O", 0.6585, 0.0062, 0.8042], ["O", 0.4439, 0.9542, 0.8767], ["O", 0.4798, 0.1342, 0.8336], ["O", 0.2392, 0.9117, 0.7339], ["Ta", 0.2057, 0.3005, 0.9209], ["O", 0.1629, 0.2994, 0.8773], ["Ta", 0.3436, 0.0002, 0.6629], ["Ta", 0.5196, 0.7814, 0.7956], ["O", 0.5018, 0.0266, 0.6404], ["O", 0.3118, 0.8457, 0.6837], ["O", 0.7534, 0.7484, 0.8631], ["Ta", 0.8235, 0.9958, 0.6659], ["O", 0.307, 0.6419, 0.6401], ["O", 0.8953, 0.0292, 0.7737], ["O", 0.877, 0.5034, 0.9164], ["O", 0.4641, 0.1594, 0.6863], ["Ta", 0.0811, 0.8613, 0.7145], ["O", 0.0304, 0.9902, 0.962], ["O", 0.1806, 0.7659, 0.8454], ["Ta", 0.2311, 0.8497, 0.8821], ["O", 0.2005, 0.7862, 0.7862], ["Ta", 0.2134, 0.6729, 0.8136], ["O", 0.0365, 0.6934, 0.6937], ["O", 0.6699, 0.5409, 0.9126], ["O", 0.2035, 0.6701, 0.8949], ["O", 0.7308, 0.1684, 0.7554], ["Ta", 0.9234, 0.3859, 0.9377], ["O", 0.739, 0.3389, 0.7994], ["O", 0.287, 0.1262, 0.6394], ["O", 0.7915, 0.6535, 0.638], ["Ta", 0.1749, 0.9876, 0.9418], ["O", 0.033, 0.5122, 0.9642], ["O", 0.4224, 0.8436, 0.8219], ["O", 0.6889, 0.0273, 0.9092], ["Ta", 0.4453, 0.2776, 0.824], ["O", 0.2674, 0.2267, 0.8363], ["O", 0.8319, 0.5424, 0.8438], ["O", 0.9972, 0.038, 0.6382], ["O", 0.265, 0.5691, 0.8451], ["Al", 0.2776, 0.9507, 0.7706], ["O", 0.6907, 0.0281, 0.6811], ["O", 0.5185, 0.0105, 0.958], ["O", 0.8609, 0.6745, 0.9616], ["O", 0.6229, 0.3341, 0.734], ["O", 0.7638, 0.2883, 0.6887], ["Ta", 0.5605, 0.3776, 0.932], ["Ta", 0.5285, 0.0418, 0.919], ["O", 0.4583, 0.0586, 0.7718], ["Ta", 0.5823, 0.0267, 0.8407], ["O", 0.6276, 0.7787, 0.9617], ["Ta", 0.986, 0.9428, 0.7898], ["Ta", 0.1581, 0.1715, 0.665], ["O", 0.829, 0.2263, 0.9607], ["O", 0.3147, 0.5051, 0.911], ["O", 0.9734, 0.8583, 0.744], ["O", 0.0313, 0.5076, 0.8099], ["Ta", 0.6156, 0.2361, 0.7683], ["O", 0.6054, 0.688, 0.8112], ["Ta", 0.7388, 0.8987, 0.8904], ["Al", 0.6915, 0.1648, 0.658], ["O", 0.0636, 0.8069, 0.9104], ["Ta", 0.3363, 0.5113, 0.667], ["O", 0.3383, 0.6392, 0.7879], ["Ta", 0.1072, 0.1058, 0.8626], ["Ta", 0.8714, 0.6799, 0.9231], ["O", 0.3249, 0.9744, 0.917], ["Ta", 0.6297, 0.3323, 0.6939], ["O", 0.8192, 0.8157, 0.9156], ["O", 0.8157, 0.1427, 0.6375], ["O", 0.6499, 0.9158, 0.8567], ["O", 0.3264, 0.1438, 0.9605], ["O", 0.1728, 0.8472, 0.9639], ["O", 0.6042, 0.8548, 0.7606], ["O", 0.6606, 0.2992, 0.6425], ["O", 0.3471, 0.6668, 0.9599], ["O", 0.1982, 0.5402, 0.6864], ["O", 0.4799, 0.3001, 0.7856], ["Ta", 0.1779, 0.4981, 0.879], ["O", 0.6615, 0.3667, 0.9633], ["O", 0.5685, 0.4557, 0.8387], ["O", 0.9969, 0.1289, 0.6862], ["O", 0.1789, 0.985, 0.8676], ["O", 0.0124, 0.0252, 0.8266], ["O", 0.4968, 0.4922, 0.9585], ["O", 0.9208, 0.0362, 0.8778], ["O", 0.0209, 0.5454, 0.64], ["Ta", 0.8671, 0.4031, 0.833], ["O", 0.4979, 0.6368, 0.6856], ["O", 0.6665, 0.5157, 0.6863], ["O", 0.2958, 0.3338, 0.6851], ["O", 0.1806, 0.3111, 0.96], ["O", 0.5882, 0.2297, 0.9139], ["O", 0.496, 0.5354, 0.6389], ["O", 0.3867, 0.3179, 0.915], ["O", 0.1679, 0.011, 0.6854], ["O", 0.7409, 0.2081, 0.8469], ["O", 0.8749, 0.7565, 0.8045], ["Al", 0.7377, 0.0268, 0.7692], ["O", 0.0485, 0.3579, 0.9164], ["O", 0.1766, 0.0218, 0.7828], ["Ta", 0.1527, 0.663, 0.6665], ["Ta", 0.7298, 0.6439, 0.8323], ["O", 0.8056, 0.831, 0.6852], ["O", 0.994, 0.4243, 0.8639], ["O", 0.1931, 0.3325, 0.6389], ["O", 0.692, 0.8372, 0.6392], ["Ta", 0.4795, 0.6488, 0.9393], ["Ta", 0.6729, 0.6654, 0.6646], ["O", 0.1963, 0.8355, 0.6388], ["O", 0.1382, 0.107, 0.911], ["O", 0.5502, 0.754, 0.906]]}, "definitions": "The barrier for holes is the channel's valence edge less the insulator's, and that for electrons is the insulator's conduction edge less the channel's. By our own rule, the glass's valence edge passes over one filled level for every 20 anions, which in oxides usually puts it 0.2 to 0.7 eV under the highest, and with nitrogen can put it further. Its conduction edge passes over up to as many empty levels that are spread over fewer than ten atoms.", "run_times": ["r²SCAN and HSE06 on the channel's crystal (4 atoms): 11 s on 16 vCPUs (Intel Xeon).", "melt, quench and vibrations of the glass with PET-MAD, 6 runs (102 atoms): 797 to 1,451 s each on 4 vCPUs (AMD EPYC, Intel Xeon).", "r²SCAN relaxation of the glass in the DFT code, 6 runs (102 atoms): 92 to 294 s each on 16 vCPUs (AMD EPYC).", "levels of the glass in the DFT code, once with HSE06 and twice with dielectric-dependent PBE0, 6 runs (102 atoms): 207 to 438 s each on 16 vCPUs (AMD EPYC, Intel Xeon).", "melt and quench of the insulator on the channel with PET-MAD, 10 runs (279 atoms): 1,148 to 1,778 s each on 16 vCPUs (AMD EPYC, Intel Xeon).", "r²SCAN relaxation of the stack in the DFT code, 10 runs (369 atoms): 401 to 1,709 s each on 16 vCPUs (AMD EPYC, Intel Xeon)."]}